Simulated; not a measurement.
{"formula": "Ba3In2O5Cl2", "space_group": "I4/mmm", "property": "Seebeck coefficient against doping and temperature", "of": {"carriers": "holes"}, "method": {"name": "Boltzmann equation at a constant relaxation time, on HSE06's bands with spin–orbit coupling, as our own script fitted them to its levels and r²SCAN's", "program": "The DFT code and BoltzTraP2 26.3.1", "known_error": "In our only tests with gaps over 1 eV in r²SCAN, on three oxides and TiCoSb, whose gaps reach 2.2 eV, it fell short of all 14 measured coefficients, typically by a third. Our checks add no k-points between the lines that a note describes, so a value can occasionally be off by several times what they show, above all where many bands cross near an edge, as in a supercell."}, "notes": ["Each mass is that of one parabolic band with as many holes and the same conductivity or Seebeck coefficient.", "While one sign of carrier conducts, the coefficient depends on how the relaxation time changes with energy, and not on its length. The second set of values has scattering in proportion to the density of states, which in doped crystals missed measurements by more, nearly always falling short, and sometimes had the wrong sign.", "The highest power factor is sought among the dopings of 10¹⁷ to 10²¹ per cm³ that give the coefficient the carriers' own sign, and leave the Fermi level within 0.5 eV of the gap.", "Doping only moves the Fermi level in the static crystal's bands, which is crude at 10²¹ per cm³. Phonon drag and polarons are left out, and whether the crystal can be so doped or so heated isn't calculated.", "The remaining notes are on the crystal's structure and ground state.", "The gap of an oxide of Zn, Cd, In or tetravalent Sn in r²SCAN is often half the real one."], "caution": "Some of these results are doubtful; see the notes after them.", "structure": {"cell": {"a": 4.254, "c": 25.125}, "sites": [["Ba", "2a", 0, 0, 0], ["Ba", "4e", 0, 0, 0.1605], ["In", "4e", 0, 0, 0.4177], ["O", "2b", 0, 0, 0.5], ["O", "8g", 0, 0.5, 0.0933], ["Cl", "4e", 0, 0, 0.2952]], "relaxed_in": "r²SCAN", "starting_structure": "a measured one from the Crystallography Open Database"}, "values": {"net_doping_per_cm3": [1e+18, 1e+19, 1e+20, 1e+21], "seebeck_coefficient_microvolt_per_K": {"300 K": [558, 360, 163, 23], "600 K": [617, 418, 220, 48], "900 K": [652, 453, 255, 76]}, "seebeck_coefficient_with_scattering_by_density_of_states_microvolt_per_K": {"300 K": [556, 357, 160, 11], "600 K": [610, 411, 212, 25], "900 K": [637, 439, 240, 41]}, "seebeck_coefficient_by_axis_microvolt_per_K": {"a": {"300 K": [558, 360, 163, 23], "600 K": [617, 418, 220, 48], "900 K": [652, 453, 255, 76]}, "c": {"300 K": [null, null, null, null], "600 K": [null, null, null, null], "900 K": [null, null, null, null]}}, "conductivity_over_relaxation_time_1e18_per_ohm_m_s": {"300 K": [0.036, 0.36, 3.5, 30], "600 K": [0.035, 0.35, 3.4, 29], "900 K": [0.033, 0.33, 3.3, 27]}, "conductivity_over_relaxation_time_by_axis_1e18_per_ohm_m_s": {"a": {"300 K": [0.054, 0.54, 5.3, 45], "600 K": [0.052, 0.52, 5.1, 43], "900 K": [0.05, 0.49, 4.9, 41]}, "c": {"300 K": [null, null, null, null], "600 K": [null, null, null, null], "900 K": [null, null, null, null]}}, "fermi_level_below_the_valence_band_top_eV": {"300 K": [-0.12, -0.05, 0.02, 0.27], "600 K": [-0.27, -0.15, -0.02, 0.26], "900 K": [-0.44, -0.26, -0.06, 0.25]}, "conductivity_mass_in_electron_masses": {"300 K": [0.79, 0.79, 0.8, 0.95], "600 K": [0.81, 0.81, 0.82, 0.98], "900 K": [0.85, 0.85, 0.86, 1.0]}, "seebeck_mass_in_electron_masses": {"300 K": [1.6, 1.6, 1.5, 0.75], "600 K": [1.3, 1.3, 1.2, 0.81], "900 K": [1.1, 1.1, 1.1, 0.87]}, "highest_power_factor_over_relaxation_time_1e10_W_per_m_K2_s": {"300 K": 9.4, "600 K": 18, "900 K": 25}, "doping_at_that_power_factor_per_cm3": {"300 K": 9e+19, "600 K": 2e+20, "900 K": 3e+20}, "seebeck_coefficient_at_that_power_factor_microvolt_per_K": {"300 K": 170, "600 K": 172, "900 K": 174}, "gap_of_these_bands_eV": 2.92}, "ground_state": {"method": "r²SCAN", "program": "dft", "energy_above_hull_meV_per_atom": 0, "magnetic_order": "none"}, "notes_on_the_results": {"notes": ["The bands are r²SCAN's, corrected by a fit to HSE06's own levels at 36 k-points. Near the edges the fit misses a point that is left out of it by about 2 meV, on average.", "The bands have a gap of 2.92 eV, against a gap of 2.18 eV in r²SCAN with spin–orbit coupling.", "The sums count the calculated bands' states within 1.2 eV of the band edges, with BoltzTraP2's limit on the Fermi function's argument (fd._FD_XMAX) set to 60. For the second set, our script finds the mean squared velocity at each energy in bins of 0.005 meV, on up to eight randomly shifted k-meshes.", "BoltzTraP2 interpolated the bands from 190 k-points that symmetry leaves distinct, and misses further points near the edges by about 1 meV. The crystal's lattice planes lie up to 12.6 Å apart, so each k-point near a band edge was put on a line of 12 across the zone, at right angles to those planes. As a check, the sums were repeated with lines of half as many, and with a Fourier series that is smoother from one line to the next, each time with other random shifts. That changes the given tables of Seebeck coefficients and conductivities by 4% or less, with a coefficient's size taken as at least 86 μV/K and at most 500. Any that it changes by over 5%, or doesn't give, is null, as is an axis's coefficient wherever its conductivity is. So is any mass or power factor that rests on one, or itself changes by over 10%, or whose best doping isn't settled. The values along an axis are null wherever it conducts under 2% as well as the best, since the fit's errors of a few meV can exceed the bands' own dispersion along it.", "The values without an axis are for grains of all orientations side by side. It can conduct under 5% as well along c as it does at best, so the coefficient there is of little use."]}, "run_times": {"this_property": ["r²SCAN+SOC single point with band energies, 5 runs (12 atoms, 49 k-points): from 7 s (bands at 9 k-points) to 24 s (bands at 80 k-points) on 16 vCPUs (Intel Xeon), summing to 64 s.", "Gaussian-process model of a hybrid's correction to the bands, 3 runs: 1 s each on 4 vCPUs (Intel Xeon), summing to 3 s.", "HSE06+SOC single point with band energies, 2 runs (12 atoms, 25 k-points, light settings): 73 s (bands at 12 k-points) and 97 s (bands at 18 k-points) on 16 vCPUs (Intel Xeon).", "r²SCAN+SOC single point with band energies (12 atoms, 49 k-points, bands at 105 k-points): 37 s on 16 vCPUs (Intel Xeon).", "BoltzTraP2, band interpolation and Boltzmann transport, 3 runs (12 atoms, 8 bands): from 10 s (130 irreducible k-points) to 12 s (190 irreducible k-points) on 4 vCPUs (AMD EPYC), summing to 32 s.", "Together these used 75 vCPU-minutes."]}}